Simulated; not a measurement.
{"material": "amorphous SiO₂/largely crystalline HfO₂ with an oxide layer of Pm, at 10.9×10¹⁴ cations/cm²", "family": "thinner and thicker dipole layers between amorphous silica and largely crystalline hafnia", "design": {"dopant": "Pm", "codopant": null, "share": 50, "cations": 12}, "added_cations_1e14_per_cm2": {"Pm": 10.88}, "method": "Learned potentials made this structure. NEP89 quenched the two films, and PET-MAD relaxed them, and then, with every mass set to 25 u, melted the middle of the stack at 5000 K, held it at 3200 K for 4.5 ps, cooled it to 1400 K in 9 ps and then to 100 K, and relaxed it. r²SCAN in our DFT code at 500 eV (PAW, Γ point, dipole correction) then relaxed it for up to 12 steps, towards 0.12 eV/Å. Atoms tagged 0 stayed where the potentials put them, and those tagged 2 moved as one body. The undoped stacks' and crystalline oxides' values were calculated beforehand in our DFT code, with the same PAW files. A threshold shift is the vacuum step of a blank, which is the same stack with a layer of HfO₂, less this stack's. The learned potential is poor for open 4f shells, so it melted La in place of Pm, and only the DFT relaxation tells the two apart. There Pm is trivalent, with its 4f electrons held in the core, so their levels are left out of the gap. The blank's layer has as many cations as this one. What HSE06 adds to the blank is taken from a blank with eight. No cell was tested for whether bonds still join the silica to the hafnia.", "check_against_measurements": "At this dose the method failed its check. With La, Al and Y, mean shifts from the blank were 0.37 V off, where predicting no shift gives 0.29, though the three came out in the measured order. From the stack with no layer, which wasn't the check's zero, they were 0.20 V off. The measured values were interpolated or scaled from other doses, and the other elements and quantities are unchecked at this one. No measured shift was compared for Pm.", "limits": "There is no silicon channel, gate metal or fixed charge, and the layer was put at the interface by hand. The potentials have no explicit long-range electrostatics. PET-MAD's energies favour large dipoles more than r²SCAN's do, so it probably exaggerates differences between layers. The slab's free faces can set its gap. The melt's height is fixed by an assumed volume for each oxide, which the added thickness mostly repeats.", "note": "This is one small glass. Its step scatters from glass to glass by 0.6 to 1.2 V, depending on the layer, so only the mean of many is a prediction. A state's shares are as our DFT code divides it among the atoms, and another division would give other shares.", "caution": "Some of these results are doubtful; see the notes after them.", "zero_of_the_shifts": "The blank only adds HfO₂ to HfO₂, which should shift nothing, yet its vacuum step lies 0.41 ± 0.05 V from that of the stack with no layer, for an unknown cause. So the zero of these shifts is unsure by about that much, and those from the blank were mostly more negative than the measured ones.", "threshold_shift_of_all_cells_V": {"mean": -0.833, "standard_error": 0.078, "cells": 128, "mean_from_the_stack_with_no_layer": -0.423}, "r2SCAN": {"vacuum_step_hafnia_less_silica_eV": 0.714, "slab_gap_eV": 2.635, "highest_filled_state_shares": {"O": 0.95, "Si": 0.0, "Hf": 0.01, "Pm": 0.04}, "lowest_empty_state_shares": {"O": 0.6, "Si": 0.29, "Hf": 0.0, "Pm": 0.11}, "threshold_shift_V": -1.726, "largest_force_left_eV_per_angstrom": 0.526, "dopants": {"Pm": {"effective_coordination_number": 5.84, "oxygen_bond_angstrom": 2.399, "share_of_its_oxygens_on_Si": 0.42, "share_of_its_oxygens_on_Hf": 0.58}}, "Si_O_Si_bridges": 40, "oxygens_on_one_Si": 16, "O_O_bonds": 0}, "structure_from_the_learned_potentials": {"cell_angstrom": [10.5, 10.5, 31.0], "elements": "O O Si O O O O O O Si Si O Si Si Si O O O Si O O O Si O O O Si Si O O Si O O O Si O Si O O Si O O O O O Si O Si O Si Si O O Si Si Si O O O O O Si O O O O Si Si O O O O Hf O O Hf Hf O O Hf O O O Hf O O O O O O O O O Hf O O O Hf Hf O O Hf O Hf O O Hf O Hf O Hf O O O Hf O Hf Hf O O O O O Hf Hf O Hf Hf Hf Hf O O O O O O Hf O O O O Hf O O O O O O Pm Pm Pm Pm O O O O O O Pm Pm O Pm O Pm O Pm Pm O Pm Pm O O O O", "tags": "011110111000001011111011111000010110111000100010011000110110111011010101211221211111222112112222112221111222212121111222221121121111112211222222111111111111111111111111111111", "positions_angstrom": [[4.499, 5.243, 8.182], [1.699, 2.576, 10.104], [9.128, 10.188, 15.699], [7.623, 5.701, 12.345], [1.693, 6.996, 11.862], [5.368, 9.921, 8.012], [7.834, 3.337, 11.357], [10.185, 5.921, 10.6], [2.197, 7.918, 14.29], [0.792, 3.009, 8.833], [7.914, 2.068, 6.558], [8.447, 5.785, 8.692], [2.76, 0.124, 5.818], [0.438, 2.083, 6.048], [9.22, 6.834, 9.648], [2.792, 8.955, 5.405], [3.921, 6.221, 13.131], [9.945, 7.997, 8.805], [8.947, 3.397, 16.747], [8.146, 7.641, 10.629], [0.686, 0.204, 10.455], [0.823, 3.657, 5.663], [4.606, 8.719, 10.826], [5.954, 1.295, 9.96], [7.471, 2.756, 16.854], [8.242, 0.811, 10.82], [1.166, 1.495, 11.314], [3.788, 9.513, 8.206], [1.086, 4.467, 8.114], [6.609, 2.054, 5.553], [2.963, 7.455, 6.235], [4.862, 7.261, 10.114], [4.731, 3.863, 5.928], [4.17, 9.336, 15.681], [4.778, 5.659, 9.759], [4.02, 1.155, 5.4], [3.938, 4.715, 12.414], [0.297, 5.118, 13.208], [6.017, 9.522, 11.04], [8.201, 5.135, 7.235], [9.337, 1.757, 5.805], [6.716, 5.608, 6.666], [10.244, 2.24, 11.901], [8.079, 3.522, 7.262], [2.84, 0.066, 7.437], [6.01, 0.874, 8.428], [6.228, 5.028, 10.15], [5.057, 2.26, 6.086], [9.622, 5.495, 6.464], [8.981, 2.339, 10.891], [6.563, 0.557, 11.304], [3.342, 8.028, 7.712], [1.396, 0.926, 5.358], [5.08, 5.308, 6.653], [2.847, 7.469, 12.919], [6.792, 4.554, 11.59], [7.493, 1.018, 7.749], [1.949, 1.246, 12.663], [3.783, 8.625, 12.215], [1.676, 6.366, 6.252], [3.718, 4.971, 10.789], [8.027, 7.296, 12.246], [9.707, 2.707, 9.449], [4.261, 6.503, 5.855], [3.626, 9.552, 9.808], [9.046, 3.953, 15.225], [0.707, 5.04, 6.602], [0.264, 6.261, 12.099], [0.707, 1.94, 7.63], [5.511, 4.134, 12.513], [5.08, 1.998, 7.699], [6.266, 1.148, 12.712], [9.161, 4.756, 24.103], [5.736, 10.267, 21.834], [4.928, 3.114, 18.545], [3.91, 2.169, 25.209], [7.41, 2.17, 25.211], [2.59, 4.05, 17.674], [5.659, 6.118, 25.584], [0.424, 9.054, 21.375], [0.325, 9.696, 19.526], [7.308, 7.199, 19.726], [9.035, 5.036, 21.847], [6.076, 8.73, 20.154], [0.406, 8.893, 23.827], [9.162, 3.314, 25.633], [3.909, 8.892, 23.824], [3.713, 2.327, 21.204], [9.305, 10.147, 17.365], [3.913, 6.17, 23.625], [7.585, 10.036, 19.969], [9.044, 1.791, 19.05], [7.404, 8.891, 23.826], [9.154, 10.005, 24.11], [7.407, 6.172, 23.625], [9.155, 0.87, 25.583], [2.019, 4.809, 21.98], [0.417, 5.89, 21.186], [5.657, 10.008, 24.113], [7.414, 3.642, 23.817], [2.158, 3.312, 25.627], [0.252, 0.87, 18.225], [2.492, 2.297, 15.64], [3.258, 2.07, 17.589], [5.735, 4.792, 22.066], [0.41, 6.173, 23.624], [5.662, 4.758, 24.102], [5.658, 0.873, 25.59], [0.406, 7.415, 25.213], [4.18, 0.483, 19.181], [3.908, 7.416, 25.213], [1.989, 0.199, 17.224], [9.154, 8.56, 25.638], [4.157, 5.502, 20.086], [8.657, 3.428, 20.091], [2.072, 10.32, 21.897], [7.236, 6.042, 21.45], [0.408, 2.169, 25.207], [2.157, 6.116, 25.58], [3.912, 3.64, 23.815], [2.158, 0.87, 25.58], [0.406, 0.921, 23.624], [0.597, 6.362, 19.137], [7.745, 0.823, 21.532], [7.404, 7.416, 25.214], [0.152, 4.056, 20.115], [0.755, 4.622, 18.095], [2.157, 10.004, 24.108], [3.899, 0.336, 21.128], [3.772, 6.767, 21.508], [5.74, 7.417, 21.765], [9.298, 10.067, 22.058], [1.637, 1.929, 19.231], [9.165, 2.276, 21.66], [3.915, 0.921, 23.626], [2.157, 8.559, 25.636], [5.046, 3.64, 20.442], [10.436, 2.69, 16.992], [7.405, 0.922, 23.627], [0.41, 3.642, 23.813], [5.655, 8.563, 25.642], [2.161, 4.756, 24.102], [9.158, 6.118, 25.582], [5.66, 3.316, 25.628], [0.762, 5.61, 16.356], [9.034, 4.501, 17.987], [5.848, 9.017, 18.15], [4.881, 1.37, 16.552], [6.032, 2.366, 14.832], [3.524, 8.811, 17.853], [2.361, 10.398, 14.809], [6.591, 0.983, 18.147], [6.701, 2.217, 20.508], [3.986, 8.584, 20.375], [9.625, 7.327, 12.703], [7.135, 8.072, 13.279], [9.652, 7.533, 21.042], [10.291, 0.619, 15.039], [6.109, 5.314, 17.587], [6.306, 8.539, 15.473], [7.647, 6.834, 16.66], [9.693, 10.145, 9.068], [5.228, 4.333, 15.659], [0.715, 2.911, 14.306], [4.366, 6.735, 16.938], [1.182, 2.436, 21.534], [9.178, 7.97, 18.55], [1.804, 7.464, 21.507], [9.469, 6.36, 15.076], [3.156, 5.318, 15.586], [2.947, 3.876, 13.298], [7.538, 0.136, 15.563], [9.298, 8.616, 15.368], [7.015, 4.657, 19.916]]}, "structure_after_r2SCAN": {"cell_angstrom": [10.5, 10.5, 31.0], "elements": "O O Si O O O O O O Si Si O Si Si Si O O O Si O O O Si O O O Si Si O O Si O O O Si O Si O O Si O O O O O Si O Si O Si Si O O Si Si Si O O O O O Si O O O O Si Si O O O O Hf O O Hf Hf O O Hf O O O Hf O O O O O O O O O Hf O O O Hf Hf O O Hf O Hf O O Hf O Hf O Hf O O O Hf O Hf Hf O O O O O Hf Hf O Hf Hf Hf Hf O O O O O O Hf O O O O Hf O O O O O O Pm Pm Pm Pm O O O O O O Pm Pm O Pm O Pm O Pm Pm O Pm Pm O O O O", "tags": "011110111000001011111011111000010110111000100010011000110110111011010101211221211111222112112222112221111222212121111222221121121111112211222222111111111111111111111111111111", "positions_angstrom": [[4.499, 5.243, 8.182], [1.765, 2.543, 10.031], [9.855, 10.173, 15.308], [7.968, 5.837, 11.747], [2.053, 7.132, 11.55], [5.368, 9.921, 8.012], [7.996, 3.292, 11.425], [10.568, 5.983, 10.207], [2.282, 8.014, 14.089], [0.792, 3.009, 8.833], [7.914, 2.068, 6.558], [8.447, 5.785, 8.692], [2.76, 0.124, 5.818], [0.438, 2.083, 6.048], [9.506, 6.853, 9.333], [2.792, 8.955, 5.405], [4.118, 6.288, 13.05], [10.122, 7.933, 8.317], [9.769, 3.535, 16.296], [8.699, 7.917, 10.391], [0.79, 0.131, 10.368], [0.823, 3.657, 5.663], [4.785, 8.69, 10.756], [6.001, 1.314, 9.956], [8.3, 2.887, 16.405], [8.334, 0.794, 10.781], [1.309, 1.418, 11.213], [3.788, 9.513, 8.206], [1.086, 4.467, 8.114], [6.609, 2.054, 5.553], [2.963, 7.455, 6.235], [5.04, 7.205, 10.093], [4.731, 3.863, 5.928], [4.98, 9.176, 15.144], [4.897, 5.608, 9.72], [4.02, 1.155, 5.4], [4.249, 4.769, 12.378], [0.918, 5.049, 12.735], [6.204, 9.496, 10.852], [8.201, 5.135, 7.235], [9.337, 1.757, 5.805], [6.716, 5.608, 6.666], [10.4, 2.107, 11.885], [8.079, 3.522, 7.262], [2.84, 0.066, 7.437], [6.01, 0.874, 8.428], [6.33, 4.861, 9.934], [5.057, 2.26, 6.086], [9.622, 5.495, 6.464], [9.126, 2.294, 10.906], [6.671, 0.53, 11.238], [3.342, 8.028, 7.712], [1.396, 0.926, 5.358], [5.08, 5.308, 6.653], [3.052, 7.534, 12.79], [7.043, 4.603, 11.365], [7.493, 1.018, 7.749], [2.253, 1.258, 12.47], [4.058, 8.701, 12.2], [1.676, 6.366, 6.252], [3.877, 4.927, 10.787], [8.456, 7.366, 11.979], [9.75, 2.768, 9.469], [4.261, 6.503, 5.855], [3.702, 9.489, 9.812], [9.877, 4.197, 14.822], [0.707, 5.04, 6.602], [0.704, 6.224, 11.7], [0.707, 1.94, 7.63], [5.851, 4.346, 12.429], [5.08, 1.998, 7.699], [6.37, 1.074, 12.66], [10.134, 4.697, 23.509], [6.693, 10.219, 21.25], [5.896, 3.059, 18.025], [4.883, 2.111, 24.614], [8.383, 2.112, 24.616], [3.551, 4.038, 17.287], [6.632, 6.06, 24.989], [1.385, 9.018, 20.782], [1.197, 9.671, 18.965], [8.192, 7.137, 19.135], [9.977, 4.958, 21.262], [7.028, 8.704, 19.583], [1.379, 8.834, 23.233], [10.135, 3.255, 25.038], [4.882, 8.833, 23.23], [4.586, 2.286, 20.6], [10.112, 9.812, 16.923], [4.887, 6.112, 23.03], [8.545, 9.982, 19.398], [9.877, 1.748, 18.33], [8.377, 8.832, 23.231], [10.127, 9.946, 23.516], [8.381, 6.113, 23.03], [10.128, 0.812, 24.988], [2.964, 4.702, 21.391], [1.369, 5.822, 20.644], [6.63, 9.95, 23.519], [8.387, 3.583, 23.222], [3.132, 3.253, 25.032], [1.114, 0.743, 17.437], [3.223, 2.07, 15.406], [4.183, 2.031, 17.23], [6.705, 4.74, 21.494], [1.383, 6.114, 23.029], [6.635, 4.7, 23.507], [6.631, 0.815, 24.995], [1.379, 7.356, 24.619], [5.065, 0.48, 18.632], [4.881, 7.358, 24.619], [2.838, -0.175, 16.733], [10.127, 8.501, 25.043], [5.133, 5.468, 19.54], [9.58, 3.34, 19.494], [3.014, 10.293, 21.301], [8.19, 5.992, 20.874], [1.381, 2.11, 24.613], [3.13, 6.058, 24.985], [4.885, 3.582, 23.22], [3.131, 0.811, 24.986], [1.379, 0.863, 23.029], [1.471, 6.311, 18.596], [8.721, 0.756, 20.951], [8.377, 7.357, 24.62], [1.111, 3.966, 19.57], [1.672, 4.534, 17.598], [3.13, 9.945, 23.514], [4.842, 0.301, 20.595], [4.743, 6.747, 20.934], [6.703, 7.384, 21.2], [10.249, 9.987, 21.48], [2.439, 1.798, 18.56], [10.195, 2.148, 20.997], [4.888, 0.863, 23.032], [3.13, 8.5, 25.042], [5.983, 3.601, 19.902], [11.283, 2.84, 16.471], [8.378, 0.863, 23.032], [1.383, 3.583, 23.218], [6.628, 8.504, 25.048], [3.134, 4.697, 23.507], [10.131, 6.06, 24.987], [6.633, 3.257, 25.034], [1.76, 5.514, 15.84], [9.904, 4.57, 17.572], [6.819, 9.146, 17.583], [5.748, 1.285, 16.092], [6.838, 2.393, 14.577], [4.525, 8.871, 17.354], [3.22, 10.406, 14.48], [7.51, 1.014, 17.668], [7.656, 2.173, 19.964], [4.945, 8.571, 19.796], [10.034, 7.181, 12.422], [7.53, 8.14, 12.951], [10.582, 7.472, 20.53], [11.13, 0.688, 15.056], [7.224, 5.351, 17.142], [7.22, 8.579, 15.226], [8.767, 6.874, 16.244], [9.66, 9.894, 9.255], [6.137, 4.364, 15.348], [1.476, 2.986, 14.116], [5.494, 6.798, 16.624], [2.117, 2.386, 20.905], [10.118, 7.886, 18.199], [2.759, 7.405, 20.916], [10.534, 6.544, 14.723], [4.183, 5.392, 15.47], [3.469, 3.864, 13.389], [8.316, 0.302, 15.317], [9.786, 8.776, 14.534], [7.932, 4.598, 19.348]]}, "notes_on_the_results": {"known_limit": "Where our DFT code holds a lanthanide's 4f shell in the core, it uses pslibrary's PAW files with an added f projector. That projector was set by agreement with VASP, so a repeat in VASP isn't wholly independent. "}, "run_times": ["melt and quench of 2 cells with the learned potential PET-MAD, 64 runs (174 atoms): 4,081 to 6,000 s each on 4 vCPUs (AMD EPYC).", "r²SCAN relaxation in our DFT code, 128 runs (174 atoms): 169 to 997 s each on 16 vCPUs (AMD EPYC, Intel Xeon).", "HSE06 single point in our DFT code, 4 runs (174 atoms): 548 to 1,548 s each on 16 vCPUs (AMD EPYC, Intel Xeon)."]}